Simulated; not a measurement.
{"formula": "GaTe", "space_group": "P-6m2", "property": "piezoelectric response", "method": {"name": "r²SCAN+rVV10, from the Berry phases and stresses of strained cells, the Born charges and the vibrations at Γ, at 0 K, with the response to a field in r²SCAN", "program": "dft", "known_error": "In our tests of r²SCAN on three crystals like wurtzite, d₃₃ was 2 to 20% from the measured one, and a soft crystal's coefficients, or those whose electrons' and atoms' parts largely cancel, can be much further off."}, "notes": ["The coefficients are the independent ones of one domain, in Voigt's notation, with x along a and y in the plane of a and b. e is for a held strain, and d for a free crystal. Both change sign in the inverted crystal.", "The values leave out spin–orbit coupling.", "The remaining notes are on the crystal's structure and ground state.", "Without spin–orbit coupling, a narrow gap in r²SCAN+rVV10 of a compound of Sb, Te, Hg or Tl can be too wide as well as too narrow."], "caution": "Some of these results are doubtful; see the notes after them.", "values": {"largest_longitudinal_e_C_per_m2": 0.11, "largest_longitudinal_d_pC_per_N": 1.9, "largest_shear_d_pC_per_N": 3.9, "size_of_hydrostatic_d_pC_per_N": 0.0, "largest_longitudinal_g_mV_m_per_N": 18.5, "largest_thickness_coupling_k2_percent": 0.2, "largest_shear_thickness_coupling_k2_percent": 0.4, "largest_clamped_film_e31f_C_per_m2": 0.15, "largest_harvesting_figure_GPa": 0.2, "e_C_per_m2": {"e22": 0.11}, "d_pC_per_N": {"d22": 1.9}, "elastic_constants_GPa": {"C11": 81.1, "C12": 21.5, "C13": 9.5, "C33": 27.6, "C44": 9.5}}, "structure": {"cell": {"a": 4.071, "c": 16.916}, "sites": [["Ga", "2g", 0, 0, 0.0717], ["Ga", "2h", "1/3", "2/3", 0.4283], ["Te", "2g", 0, 0, 0.354], ["Te", "2i", "2/3", "1/3", 0.1461]], "relaxed_in": "r²SCAN+rVV10", "starting_structure": "a calculated one from the Alexandria database"}, "ground_state": {"method": "r²SCAN+rVV10", "program": "dft", "energy_above_hull_meV_per_atom": 0, "magnetic_order": "none"}, "notes_on_the_results": {"notes": ["The longitudinal e is largest in size along the lattice's [1 −1 0], at +0.11 C/m². Of that, +0.52 comes from the electrons with the atoms held, and −0.41 from the atoms' shifts, to which the vibration at 181 cm⁻¹ (65% Ga and 35% Te, by kinetic energy) gives −0.30.", "A plate's most nearly longitudinal thickness vibration has a coupling k² of up to 0.2%, with the plate's normal along the lattice's [1 −1 0]. Along it, the static permittivity with the cell held is 11.7, and the stiffness against stretching is 81 GPa. A shear thickness vibration's k² is up to 0.4%, with the normal along a. Its motion is along (x, y, z) = (0.00, 1.00, 0.00), with an e of 0.11 C/m² in size and a stiffness at zero field of 29.8 GPa. The static permittivity along that normal is 11.7.", "In a film that its substrate holds in the plane, the transverse coefficient e₃₁,f, which is the charge on its faces for a stretch in the plane, is up to 0.15 C/m² in size, with the film's normal along the lattice's [1 −1 0]. With that normal, e₃₁,f is −0.15 C/m² for a stretch along (x, y, z) = (0.50, 0.87, 0.00), against −0.01 for one across that. Of the −0.15, −0.66 comes from the electrons with the atoms held, and +0.51 from the atoms' shifts, to which the vibration at 181 cm⁻¹ (65% Ga and 35% Te, by kinetic energy) gives +0.38. The harvesting figure e₃₁,f²/ε is up to 0.20 GPa, with the normal along the lattice's [1 −1 0], where the film's relative permittivity is 11.7.", "In size, the largest longitudinal d is 1.9 pC/N, along the lattice's [1 −1 0]. The largest voltage coefficient g of a plate with electrodes on its faces, which is d over the free crystal's permittivity, both along its normal, is 18.5 mV m/N, along the lattice's [1 −1 0]. The largest shear coefficient of any cut is 3.9 pC/N in size, with the field along a, and the shear in a plane that contains the field. The crystal isn't polar, so an equal pressure on all sides gives no polarisation.", "The electrons' and the atoms' parts largely cancel, so e and the figures that follow from it are rough.", "The lowest vibration at Γ, at 17 cm⁻¹, is too near zero to tell whether the crystal would distort."]}, "run_times": {"this_property": ["r²SCAN+rVV10 finite-difference Γ-point phonons with their ground state (8 atoms, 128 k-points): 26 s on 16 vCPUs (AMD EPYC).", "r²SCAN DFPT permittivity and Born charges with their ground state (8 atoms, 128 k-points, 432-point k-mesh for the density and further k-points of its own for the field's response): 83 s on 16 vCPUs (Intel Xeon).", "r²SCAN+rVV10 single point with Berry-phase polarisation, 5 runs (8 atoms, 128 k-points): 11 to 31 s each on 4 vCPUs (Intel Xeon), summing to 96 s.", "Together these used 35 vCPU-minutes."]}}